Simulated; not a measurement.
{"material": "amorphous SiO₂/largely crystalline HfO₂ with an oxide layer of 75% Sn and 25% Al", "family": "dipole layers between amorphous silica and largely crystalline hafnia", "design": {"dopant": "Sn", "codopant": "Al", "share": 25}, "added_cations_1e14_per_cm2": {"Al": 1.81, "Sn": 5.44}, "method": "Learned potentials made this structure. NEP89 quenched the two films, and PET-MAD relaxed them, and then, with every mass set to 25 u, melted the middle of the stack at 5000 K, held it at 3200 K for 4.5 ps, cooled it to 1400 K in 9 ps and then to 100 K, and relaxed it. r²SCAN at 500 eV (PAW, Γ point, dipole correction) then relaxed it for up to 12 steps, towards 0.12 eV/Å. Atoms tagged 0 stayed where the potentials put them, and those tagged 2 moved as one body. The undoped stacks' and crystalline oxides' values were calculated beforehand in the DFT code, with the same PAW files. A threshold shift is the vacuum step of a blank, which is the same stack with a layer of HfO₂, less this stack's.", "check_against_measurements": "This method missed its check: for six elements, differences between mean shifts were 0.32 V off, where 0.25 was allowed and predicting no change gives 0.44. That supports a large change's direction, and not its size. The other quantities are unchecked. Measured with Al alone, in other stacks: +40 mV for each 10¹⁴/cm² (Suarez-Segovia et al., IEEE Electron Device Letters), and +0.12 V for 0.56 nm of its oxide (Zheng et al., IEEE Transactions on Electron Devices, 2022). No measured shift was compared for Sn.", "limits": "There is no silicon channel, gate metal or fixed charge, and the layer was put at the interface by hand. The potentials have no explicit long-range electrostatics. PET-MAD's energies favour large dipoles more than r²SCAN's do, so it probably exaggerates differences between layers. The slab's free faces can set its gap. The melt's height is fixed by an assumed volume for each oxide, which the added thickness mostly repeats.", "note": "This is one small glass. Its step scatters from glass to glass by 0.6 to 1.2 V, depending on the layer, so only the mean of many is a prediction. A state's shares are as the DFT code divides it among the atoms, and another division would give other shares.", "zero_of_the_shifts": "The blank only adds HfO₂ to HfO₂, which should shift nothing, yet its vacuum step lies 0.26 ± 0.05 V from that of the stack with no layer, for an unknown cause. So the zero of these shifts is unsure by about that much, and those from the blank were mostly more negative than the measured ones.", "threshold_shift_of_all_cells_V": {"mean": 0.015, "standard_error": 0.067, "cells": 117, "mean_from_the_stack_with_no_layer": 0.282}, "r2SCAN": {"vacuum_step_hafnia_less_silica_eV": -2.053, "slab_gap_eV": 2.688, "highest_filled_state_shares": {"O": 0.95, "Si": 0.02, "Hf": 0.03, "Al": 0.0, "Sn": 0.0}, "lowest_empty_state_shares": {"O": 0.56, "Si": 0.04, "Hf": 0.02, "Al": 0.0, "Sn": 0.38}, "threshold_shift_V": 0.276, "largest_force_left_eV_per_angstrom": 0.085, "dopants": {"Al": {"effective_coordination_number": 3.93, "oxygen_bond_angstrom": 1.748, "share_of_its_oxygens_on_Si": 0.25, "share_of_its_oxygens_on_Hf": 0.88}, "Sn": {"effective_coordination_number": 4.86, "oxygen_bond_angstrom": 2.037, "share_of_its_oxygens_on_Si": 0.56, "share_of_its_oxygens_on_Hf": 0.52}}, "Si_O_Si_bridges": 37, "oxygens_on_one_Si": 22, "O_O_bonds": 0}, "structure_from_the_learned_potentials": {"cell_angstrom": [10.5, 10.5, 30.0], "elements": "O O Si O Si Si Si O O O O Si O O O O O O O Si O Si O Si O Si Si O O Si O Si O O O O O Si O O Si O Si Si O O Si O O O O Si Si O O O Si O Si O O O O O O O O Si O Si Si O O O O O Hf O O Hf Hf Hf O O Hf O O O O O Hf O O Hf Hf Hf Hf O O O O O Hf O Hf O O O Hf O O O O O O O Hf Hf Hf Hf Hf O Hf Hf O O O O O O Hf O O Hf O O O Hf O O Hf O O O O O O O O O O Al O O O Sn O Sn Sn Al O O Sn O Sn Sn O", "tags": "10101110010010010110101010010010010000111011101000000100111001110110001011212111111121122221121212111121122121122222111111212111111121111221111111111111111111111111111", "positions_angstrom": [[3.377, 1.329, 10.307], [4.858, 1.587, 7.896], [4.701, 6.573, 9.788], [4.294, 5.002, 6.974], [2.948, 3.344, 13.819], [3.688, 0.832, 11.847], [9.74, 6.093, 14.808], [9.667, 4.363, 6.379], [8.791, 8.791, 8.522], [3.427, 3.796, 15.312], [9.619, 6.216, 8.042], [8.195, 3.984, 7.0], [8.044, 6.419, 11.122], [8.882, 0.385, 5.427], [7.023, 5.058, 6.643], [2.266, 8.25, 14.342], [2.601, 3.229, 6.163], [8.452, 4.338, 12.611], [6.097, 5.304, 13.309], [2.325, 1.642, 6.264], [3.399, 6.761, 16.479], [7.65, 1.052, 6.273], [0.462, 8.912, 12.595], [9.894, 7.629, 8.778], [1.413, 10.478, 15.507], [5.708, 5.776, 7.231], [1.197, 8.036, 6.503], [8.939, 7.191, 13.876], [0.794, 8.129, 8.1], [0.125, 5.529, 6.948], [5.306, 7.501, 10.952], [8.999, 10.402, 8.528], [2.305, 1.253, 7.867], [8.74, 4.904, 15.235], [0.942, 1.291, 5.521], [7.701, 0.554, 7.825], [5.988, 5.991, 8.819], [3.509, 1.893, 8.773], [7.885, 1.126, 12.034], [2.407, 7.179, 11.99], [6.805, 4.005, 12.687], [0.524, 9.231, 5.65], [6.474, 1.128, 12.805], [2.058, 8.566, 12.787], [3.632, 5.543, 10.454], [8.339, 3.732, 8.596], [8.701, 6.925, 17.135], [3.242, 3.494, 8.783], [4.696, 9.592, 7.339], [5.389, 7.23, 6.57], [7.774, 2.646, 6.22], [4.857, 0.524, 6.638], [4.173, 8.086, 7.247], [9.394, 2.526, 14.412], [3.883, 7.493, 8.741], [3.593, 0.827, 5.654], [8.922, 3.37, 15.745], [2.896, 9.939, 12.263], [2.516, 5.571, 11.674], [1.544, 5.079, 7.608], [6.196, 0.616, 5.74], [9.593, 2.961, 10.93], [7.472, 2.964, 16.309], [6.498, 3.883, 11.078], [0.556, 6.672, 5.882], [9.286, 0.408, 10.018], [1.068, 4.857, 11.369], [10.387, 0.167, 6.007], [2.803, 8.039, 6.386], [2.924, 4.26, 7.378], [9.306, 1.365, 11.307], [10.269, 0.291, 7.618], [5.125, 2.834, 21.237], [8.578, 1.242, 21.652], [6.119, 4.562, 22.749], [6.39, 0.12, 14.088], [1.844, 6.308, 23.726], [8.72, 8.186, 18.208], [9.21, 10.124, 14.716], [1.806, 6.548, 19.545], [5.231, 6.487, 19.24], [2.297, 8.802, 16.258], [5.399, 5.67, 17.407], [8.59, 7.885, 21.726], [9.529, 1.059, 23.504], [1.484, 8.082, 18.204], [10.18, 6.269, 19.834], [6.117, 1.061, 22.756], [8.315, 2.809, 23.85], [3.174, 8.06, 23.687], [7.007, 6.314, 22.131], [0.404, 5.495, 13.909], [3.578, 5.312, 19.443], [1.844, 9.805, 23.729], [4.105, 8.147, 21.909], [7.008, 2.81, 22.131], [3.512, 4.655, 17.165], [8.313, 6.304, 23.846], [1.357, 2.86, 13.869], [1.527, 5.177, 17.976], [7.504, 7.302, 16.108], [10.132, 3.173, 16.77], [9.531, 4.56, 23.491], [7.609, 2.958, 19.743], [8.791, 4.82, 19.665], [3.17, 1.057, 23.677], [0.092, 2.802, 22.787], [4.986, 1.413, 16.443], [7.007, 9.811, 22.134], [8.508, 4.55, 21.728], [5.036, 6.348, 21.37], [8.313, 9.805, 23.856], [0.092, 6.307, 22.79], [0.091, 9.805, 22.799], [6.117, 8.061, 22.758], [0.804, 4.555, 24.563], [4.004, 4.512, 21.855], [4.062, 1.127, 21.809], [3.721, 1.442, 18.074], [9.641, 8.368, 20.04], [5.3, 7.422, 16.188], [7.112, 6.06, 20.063], [9.529, 8.06, 23.499], [7.735, 8.9, 14.621], [3.172, 4.561, 23.675], [3.516, 7.959, 19.906], [0.995, 8.181, 20.687], [2.658, 9.799, 21.857], [6.325, 2.642, 13.403], [0.041, 10.36, 19.712], [6.976, 9.711, 18.376], [5.119, 9.82, 21.316], [0.804, 1.06, 24.573], [0.158, 0.855, 14.307], [5.691, 0.688, 18.798], [10.064, 6.92, 16.196], [8.49, 5.502, 17.846], [1.843, 2.806, 23.724], [0.803, 8.054, 24.571], [7.823, 9.653, 20.236], [2.092, 9.636, 19.668], [4.838, 3.271, 18.185], [6.806, 9.705, 16.339], [2.708, 2.866, 21.904], [3.521, 1.991, 13.018], [8.227, 0.918, 18.118], [4.273, 9.214, 15.895], [3.144, 0.929, 19.982], [3.145, 4.65, 12.871], [7.694, 8.716, 12.438], [10.317, 7.442, 10.299], [5.413, 0.024, 15.574], [0.024, 1.088, 12.306], [2.741, 10.205, 17.804], [10.271, 3.216, 19.433], [6.436, 7.05, 12.44], [5.305, 0.619, 11.824], [8.229, 4.499, 10.386], [9.448, 7.813, 11.972], [0.788, 3.57, 17.96], [2.535, 6.164, 21.785], [5.674, 8.147, 18.19], [9.266, 1.451, 19.725], [2.33, 2.803, 17.709], [10.474, 3.851, 12.78], [6.592, 2.348, 17.922], [5.878, 7.834, 14.219]]}, "structure_after_r2SCAN": {"cell_angstrom": [10.5, 10.5, 30.0], "elements": "O O Si O Si Si Si O O O O Si O O O O O O O Si O Si O Si O Si Si O O Si O Si O O O O O Si O O Si O Si Si O O Si O O O O Si Si O O O Si O Si O O O O O O O O Si O Si Si O O O O O Hf O O Hf Hf Hf O O Hf O O O O O Hf O O Hf Hf Hf Hf O O O O O Hf O Hf O O O Hf O O O O O O O Hf Hf Hf Hf Hf O Hf Hf O O O O O O Hf O O Hf O O O Hf O O Hf O O O O O O O O O O Al O O O Sn O Sn Sn Al O O Sn O Sn Sn O", "tags": "10101110010010010110101010010010010000111011101000000100111001110110001011212111111121122221121212111121122121122222111111212111111121111221111111111111111111111111111", "positions_angstrom": [[3.415, 1.331, 10.306], [4.858, 1.587, 7.896], [4.745, 6.598, 9.774], [4.294, 5.002, 6.974], [3.112, 3.353, 13.774], [3.832, 0.845, 11.816], [9.935, 6.144, 14.735], [9.667, 4.363, 6.379], [8.791, 8.791, 8.522], [3.616, 3.845, 15.247], [9.619, 6.216, 8.042], [8.195, 3.984, 7.0], [8.164, 6.447, 11.058], [8.882, 0.385, 5.427], [7.023, 5.058, 6.643], [2.432, 8.237, 14.3], [2.601, 3.229, 6.163], [8.596, 4.364, 12.578], [6.252, 5.358, 13.275], [2.325, 1.642, 6.264], [3.602, 6.83, 16.452], [7.65, 1.052, 6.273], [0.64, 8.961, 12.549], [9.894, 7.629, 8.778], [1.581, 10.494, 15.42], [5.708, 5.776, 7.231], [1.197, 8.036, 6.503], [9.128, 7.241, 13.808], [0.794, 8.129, 8.1], [0.125, 5.529, 6.948], [5.367, 7.526, 10.932], [8.999, 10.402, 8.528], [2.305, 1.253, 7.867], [8.927, 4.968, 15.174], [0.942, 1.291, 5.521], [7.701, 0.554, 7.825], [5.988, 5.991, 8.819], [3.509, 1.893, 8.773], [8.041, 1.2, 12.012], [2.53, 7.181, 11.949], [6.946, 4.046, 12.665], [0.524, 9.231, 5.65], [6.612, 1.194, 12.73], [2.227, 8.573, 12.749], [3.72, 5.529, 10.42], [8.339, 3.732, 8.596], [8.911, 7.028, 17.036], [3.242, 3.494, 8.783], [4.696, 9.592, 7.339], [5.389, 7.23, 6.57], [7.774, 2.646, 6.22], [4.857, 0.524, 6.638], [4.173, 8.086, 7.247], [9.587, 2.571, 14.341], [3.883, 7.493, 8.741], [3.593, 0.827, 5.654], [9.127, 3.433, 15.666], [3.088, 9.935, 12.249], [2.626, 5.574, 11.638], [1.544, 5.079, 7.608], [6.196, 0.616, 5.74], [9.728, 2.995, 10.86], [7.677, 3.018, 16.208], [6.63, 3.905, 11.064], [0.556, 6.672, 5.882], [9.344, 0.395, 10.007], [1.17, 4.88, 11.335], [10.387, 0.167, 6.007], [2.803, 8.039, 6.386], [2.924, 4.26, 7.378], [9.443, 1.407, 11.244], [10.269, 0.291, 7.618], [5.384, 2.962, 21.118], [8.84, 1.364, 21.528], [6.378, 4.691, 22.626], [6.533, 0.146, 13.979], [2.104, 6.438, 23.602], [8.948, 8.292, 18.098], [9.384, 10.179, 14.607], [2.039, 6.65, 19.476], [5.471, 6.58, 19.135], [2.484, 8.858, 16.198], [5.626, 5.752, 17.312], [8.844, 8.018, 21.607], [9.789, 1.189, 23.38], [1.671, 8.181, 18.137], [10.418, 6.377, 19.742], [6.377, 1.191, 22.633], [8.575, 2.939, 23.727], [3.433, 8.189, 23.564], [7.266, 6.443, 22.007], [0.588, 5.506, 13.858], [3.825, 5.4, 19.374], [2.104, 9.935, 23.606], [4.369, 8.277, 21.795], [7.267, 2.94, 22.008], [3.723, 4.737, 17.081], [8.573, 6.433, 23.723], [1.526, 2.871, 13.817], [1.748, 5.259, 17.918], [7.704, 7.396, 16.024], [10.335, 3.261, 16.696], [9.79, 4.689, 23.368], [7.844, 3.064, 19.629], [9.044, 4.931, 19.556], [3.429, 1.187, 23.554], [0.352, 2.931, 22.664], [5.172, 1.483, 16.324], [7.267, 9.941, 22.011], [8.76, 4.677, 21.609], [5.29, 6.477, 21.265], [8.572, 9.935, 23.733], [0.351, 6.436, 22.667], [0.351, 9.935, 22.676], [6.376, 8.191, 22.634], [1.064, 4.684, 24.44], [4.259, 4.637, 21.729], [4.323, 1.255, 21.69], [3.933, 1.526, 17.952], [9.897, 8.488, 19.914], [5.498, 7.494, 16.095], [7.363, 6.177, 19.951], [9.789, 8.189, 23.376], [7.902, 8.974, 14.516], [3.431, 4.691, 23.552], [3.755, 8.067, 19.799], [1.236, 8.298, 20.605], [2.92, 9.925, 21.742], [6.454, 2.686, 13.38], [0.286, 10.476, 19.587], [7.199, 9.806, 18.26], [5.385, 9.947, 21.189], [1.063, 1.189, 24.449], [0.354, 0.881, 14.205], [5.924, 0.79, 18.688], [10.269, 6.998, 16.101], [8.705, 5.611, 17.757], [2.103, 2.936, 23.6], [1.062, 8.183, 24.448], [8.08, 9.785, 20.112], [2.333, 9.75, 19.576], [5.061, 3.363, 18.081], [6.987, 9.786, 16.234], [2.959, 2.99, 21.785], [3.686, 1.979, 13.016], [8.463, 1.01, 17.992], [4.458, 9.267, 15.804], [3.4, 1.04, 19.872], [3.282, 4.644, 12.809], [7.846, 8.757, 12.349], [10.42, 7.438, 10.27], [5.582, 0.086, 15.472], [0.184, 1.122, 12.214], [2.967, 10.287, 17.709], [10.507, 3.303, 19.345], [6.579, 7.08, 12.355], [5.455, 0.699, 11.722], [8.35, 4.525, 10.36], [9.606, 7.873, 11.934], [1.008, 3.66, 17.87], [2.781, 6.285, 21.666], [5.91, 8.241, 18.107], [9.492, 1.545, 19.592], [2.541, 2.89, 17.617], [10.614, 3.863, 12.74], [6.807, 2.438, 17.824], [6.05, 7.877, 14.135]]}, "run_times": ["melt and quench of 2 cells with the learned potential PET-MAD, 64 runs (167 atoms): 3,048 to 6,376 s each on 4 vCPUs (AMD EPYC, Intel Xeon).", "r²SCAN relaxation, 128 runs (167 atoms): 121 to 1,069 s each on 16 vCPUs (AMD EPYC, Intel Xeon).", "HSE06 single point, 2 runs (167 atoms): 649 to 962 s each on 16 vCPUs (Intel Xeon)."]}